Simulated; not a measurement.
{"formula": "BaV2O5(SeO3)", "space_group": "Pnma", "property": "relaxed structure and ground state", "method": {"name": "revPBE+D3", "program": "dft", "in_general": "The crystal is relaxed with density functional theory in a plane-wave PAW code, using revPBE+D3, with spin. That is revPBE, a GGA functional, with the D3(BJ) correction for dispersion forces. DFT starts from a learned potential's guess (PET-MAD or PET-OMat) where that lies near the starting structure, and from the starting structure too where the guess goes far. A few collinear magnetic orders are tried wherever a moment survives, and the relaxation keeps the starting symmetry unless such an order lowers it. All this is at 0 K, for perfectly ordered crystals, without zero-point energy, spin–orbit coupling or a Hubbard U."}, "values": {"volume_Å3_per_atom": 14.33, "density_g_per_cm3": 4.31, "formation_energy_eV_per_atom": -2.047, "band_gap_eV": 1.86, "least_direct_gap_eV": 1.93, "magnetic_order": "none"}, "structure": {"cell": {"a": 14, "b": 5.417, "c": 9.072}, "sites": [["Ba", "4c", 0.0774, 0.25, 0.1993], ["V", "4c", 0.2854, 0.25, 0.4425], ["V", "4c", 0.3407, 0.25, 0.0298], ["Se", "4c", 0.1038, 0.25, 0.7812], ["O", "4c", 0.276, 0.25, 0.1856], ["O", "4c", 0.3009, 0.25, 0.617], ["O", "4c", 0.4539, 0.25, 0.0774], ["O", "4c", 0.4854, 0.25, 0.7403], ["O", "8d", 0.1116, 0.0026, 0.9089], ["O", "8d", 0.1915, 0.0136, 0.421]], "relaxed_in": "revPBE+D3", "starting_structure": "a measured one from the Crystallography Open Database", "before_relaxation": {"space_group": "Pnma", "cell": {"a": 13.929, "b": 5.379, "c": 8.985}, "sites": [["Ba", "4c", 0.0768, 0.25, 0.1924], ["V", "4c", 0.2851, 0.25, 0.4332], ["V", "4c", 0.3419, 0.25, 0.0232], ["Se", "4c", 0.1009, 0.25, 0.779], ["O", "4c", 0.2772, 0.25, 0.18], ["O", "4c", 0.3011, 0.25, 0.6082], ["O", "4c", 0.4542, 0.25, 0.073], ["O", "4c", 0.4826, 0.25, 0.74], ["O", "8d", 0.1099, 0.0047, 0.9034], ["O", "8d", 0.1913, 0.0127, 0.4135]]}}, "measured": ["Measured at an unlisted temperature: a = 13.929 Å, b = 5.379 Å and c = 8.985 Å (Yeon et al., Inorganic Chemistry, 2011; COD 4327889). The relaxed volume is 2.2% larger. In the measured cell, the relaxed fractional coordinates put every atom within 0.09 Å of its measured place."], "notes_on_the_results": {"notes": ["Relaxed BaV₂O₅(SeO₃): space group Pnma, 48 atoms in the primitive cell, 14.33 Å³ per atom, 4.31 g/cm³", "Neighbours: Ba has 10 O at 2.66 to 3.14 Å [2 more O at 3.29 Å]. V1 has 6 O (1 at 1.60, 4 at 1.85 to 2.01 and 1 at 2.33 Å) [VO₆ octahedron, uneven bonds, angles 82 to 102°]. V2 has 4 O (1 at 1.64, 1 at 1.68 and 2 at 1.79 Å) [VO₄ tetrahedron, angles 106 to 113°]. Se has 3 O (1 at 1.67 and 2 at 1.78 Å) [SeO₃ trigonal pyramid]. O1 has 2 V at 1.68 and 2.33 Å (144° apart) and 1 Ba at 2.78 Å. O2 has 1 V at 1.60 Å. O3 has 1 V at 1.64 Å and 1 Ba at 2.66 Å. O4 has 1 Se at 1.67 Å and 2 Ba at 2.87 Å. O5 has 1 Se at 1.78 Å, 1 V at 2.01 Å (Se–O–V 131°) and 2 Ba at 2.99 and 3.14 Å. O6 has 2 V at 1.79 and 1.85 Å (132° apart) and 1 Ba at 2.87 Å. The shortest V–V distance is 3.33 Å and Ba–V 3.65 Å.", "DFT ends in this structure both from the starting structure and from a learned potential's guess.", "Formation energy: −2.047 eV per atom, from bcc Ba (space group Im-3m), bcc V (space group Im-3m), trigonal Se (space group P3_121) and O₂ molecules.", "Magnetism: no moments survive from a start with parallel spins.", "Band gap (revPBE+D3): 1.86 eV, indirect, from the zone-boundary point k = (0, 0.5, 0.5) to Γ. The least direct gap is 1.93 eV, at Γ. Here k is in the reciprocal axes of the conventional cell."]}, "run_times": {"this_calculation": ["The learned potential PET-OMat, first guess at the structure, which DFT may not use (48 atoms): 17 s on 4 vCPUs (AMD EPYC).", "revPBE+D3 single point, 2 runs (48 atoms, 16 k-points, spin-polarised): 93 s to 1.7 min each on 4 vCPUs (Intel Xeon).", "revPBE+D3 single point (48 atoms, 60 k-points): 11 s on 16 vCPUs (AMD EPYC).", "revPBE+D3 relaxation, 2 runs (48 atoms): 18 s (12 k-points, 9 steps) and 24 s (16 k-points, 10 steps) on 16 vCPUs (Intel Xeon).", "revPBE+D3 single point with band energies, 2 runs (48 atoms, 16 k-points): 11 s (bands at 10 k-points) and 31 s (bands at 47 k-points) on 16 vCPUs.", "s-dftd3, D3 dispersion energies at several volumes (48 atoms): 1 s on 4 vCPUs (AMD EPYC).", "Together these used 40 vCPU-minutes."]}}